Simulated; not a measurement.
{"film": "amorphous GeSe₂", "gas": "He", "method": "Plane-wave PAW DFT in VASP 6.6.1, at Γ, in fixed periodic cells with one neutral molecule or atom of the gas. The learned potential PET-MAD-S 1.6, with D3, proposed the sites and paths, and chose the optimiser's steps. Any structure here was then relaxed on r²SCAN+rVV10's own forces, with a cutoff of 400 eV and VASP's standard PAW datasets for most non-metals. Those settings also gave the vibrations, and leave multiple bonds such as N₂'s about 1% too long. Energies are single points at those structures, with more accurate datasets and a cutoff of 600 eV, in r²SCAN+rVV10, rev-vdW-DF2, PBE0-D3(BJ) and r²SCAN. The last lacks long-range dispersion, and any of them may prefer another site or path than the first's. Spin is assumed to be absent. Energies have no zero-point or thermal term, unless they say so.", "cells": "The film is modelled by 6 periodic cells, with no surface, which were chosen from 10 for a low energy and a wide gap. First a learned NEP potential quenched them from the melt at a median of about 0.5 K/ps under 0.3 GPa, and the learned PET-MAD-S 1.6 annealed those. r²SCAN, in an earlier build of our DFT code, then aged each by keeping whichever of over 100 local disturbances lowered it, and r²SCAN+rVV10 relaxed it to zero stress. This case tried 5 of them, with their atoms relaxed again in VASP.", "check_against_measurements": "This case has no verdict of its own. r²SCAN+rVV10's medians, with zero-point energy, were compared with measurements by marks that were set beforehand. Plain, melt-quenched amorphous SiO₂ passes, against silica glass. For He, Ne, H₂, O₂, Ar and N₂ the barriers to diffusion are off by 0.11 eV (14%) on average, and the permeabilities, at 200 to 1,000 °C, by a factor of 5. With Kr too, the permeabilities' activation energies are off by 0.16 eV (19%). Ar's barriers are too high, and O₂'s and N₂'s too low. SiO₂ of ordinary density that was built by bond switching is too open: its permeabilities are about 30 times too high, and their activation energies just miss their mark of 25%. A looser set of four barriers to diffusion, whose real films may differ from these cells, is off by 44%, and misses its mark of 35%. He's in amorphous ZrSiO₄ is within 1%, and water's is too low by under 10% in SiO₂ and by about a quarter in porous SiCOH, but H₂'s in hydrogenated carbon is six times too high. Against membranes that probably have pores or defects, with no mark, the activation energies of He and H₂ in SiC:H are six to eight times too high, and in the most methylated SiCOH, He's is about 20% too high and CO₂'s a third of the measured one. So a deposited film may pass a gas far more easily than these cells do.", "known_errors": "These are of the barrier to permeation in r²SCAN+rVV10, with percentages of the values' mean size. A case's cells scatter by 0.42 eV (37%) on average, as a standard deviation, so a median of five is itself rough. In cells of 22 films, nearly all of light elements, eight k-points or single points in a second code (our DFT code) each moved it by under 0.01 eV (under 1%) on average. Relaxing at the final settings moved it by 0.02 eV (1%), mostly through one cell that fell by a fifth. In the learned potential, eight copies of the cell with one molecule lowered it by 0.04 eV (3%) on average, and by up to 0.12 eV, in the 20 that converged. A harder search from another seed gave the same value, to 0.03 eV, in 24 of 28 cells, a lower one in two, a higher one in one, and no path in one. ", "film_alone": {"atoms_in_a_cell": {"Ge": 34, "Se": 68}, "density_g_per_cm3": 4.17, "median_gap_at_Γ_eV": {"r²SCAN+rVV10": 1.17, "rev-vdW-DF2": 0.94, "PBE0-D3(BJ)": 2.36, "r²SCAN": 1.17}}, "definitions": "A cell's path is the lowest that was found on which the gas can go on without end, in any one direction, through the periodic film. A window is a narrow place between two voids, and a top is a maximum of the energy along a path. The barrier to permeation is the highest top's energy minus the free gas's, and is negative where the whole path lies below that. The barrier to diffusion is that top's energy minus the cell's lowest site's, for a gas that has come to equilibrium among the sites. The gas has to stay whole, with no new covalent bond, though it may bind to a metal's ion, and H₂O, NH₃, HF and H₂ to any cation. Nothing here includes pinholes, cracks, grain boundaries, pores wider than a cell or transport after a reaction, any of which can carry far more in a real film. The potential searched the windows, dropping any hop in which the gas reacts, and it alone shows that a path joins up. DFT converged those of its tops that could be the highest, and their rivals, and then relaxed to both sides of the highest. A ring is a loop of the film's bonds at that top. The gas is followed in straight lines from the top to the minima on both sides, and may cross the smallest ring well before or after the top, which counts only if that ring is still whole. A larger ring is also named if one was found around the gas at the top. A top's lowest vibration is taken for the one along the path, and is left out. The gas's vibrations are harmonic, with the film held. One whose force constant is negative or under 0.05 eV/Å² is listed as soft, and is raised to that wherever it's used. The film's strain energy is that of its atoms as they stand, with the gas taken away, minus the relaxed film's. Two of the film's atoms count as bonded up to 0.33 Å beyond their covalent radii's sum, but not a metal to a metal, Si or Ge, nor two cations that only share an edge. A bond is listed as broken or made only if their distance also changes by more than 0.5 Å.", "cells_with_a_value": 5, "median_barrier_to_permeation_eV": {"r²SCAN+rVV10": 0.28, "rev-vdW-DF2": 0.31, "PBE0-D3(BJ)": 0.25, "r²SCAN": 0.32}, "methods_with_dispersion_agree_on_that": {"on_the_sign": true, "spread_eV": 0.06, "as_a_percent_of_r²SCAN+rVV10's": 21}, "median_barrier_to_diffusion_eV": {"r²SCAN+rVV10": 0.31, "rev-vdW-DF2": 0.36, "PBE0-D3(BJ)": 0.29, "r²SCAN": 0.31}, "r²SCAN+rVV10's_medians_with_the_gas's_zero-point_energy_eV": {"permeation": 0.32, "diffusion": 0.33}, "rough_permeability": {"about": "By transition-state theory at each cell's highest top alone: (kT/h) × (q_top/q_gas) × exp(−E/kT) × L²/(3V) ÷ RT. E is the barrier to permeation with no zero-point energy, L the path's repeat and V the cell's volume. q_top is the partition function of the gas's vibrations there, less the lowest, and q_gas the free ideal gas's in a unit volume, both from the bottoms of their wells. Every method takes r²SCAN+rVV10's vibrations. For a dilute gas, the flux through a film is this times the difference in pressure, divided by the thickness. It leaves out other paths and tops, tunnelling, the film's own motion and any change in the film on heating. It's therefore uncertain by a power of ten at best, and by many where the barrier is high, the film is cold or the cells differ.", "median_log10_of_mol_per_m_s_Pa": {"25 °C": {"r²SCAN+rVV10": -18.3, "rev-vdW-DF2": -18.7, "PBE0-D3(BJ)": -17.8, "r²SCAN": -18.9}, "200 °C": {"r²SCAN+rVV10": -16.4, "rev-vdW-DF2": -16.7, "PBE0-D3(BJ)": -16.1, "r²SCAN": -16.8}, "400 °C": {"r²SCAN+rVV10": -15.4, "rev-vdW-DF2": -15.6, "PBE0-D3(BJ)": -15.1, "r²SCAN": -15.7}}, "r²SCAN+rVV10's_in_each_cell": {"25 °C": [-20.4, -18.3, -17.4, -18.7, -16.8], "200 °C": [-17.7, -16.4, -15.7, -16.6, -15.4], "400 °C": [-16.3, -15.4, -14.9, -15.5, -14.7]}}, "by_cell": {"cell 1": {"search": "The potential tried 84 windows and relaxed 61 hops among 38 sites, in 24,730 force calls. The path repeats after 14.9 Å. DFT was run at 2 of its 6 tops, and at 11 of rival paths.", "highest_top": {"energy_above_the_free_gas_eV": {"r²SCAN+rVV10": 0.4, "rev-vdW-DF2": 0.37, "PBE0-D3(BJ)": 0.36, "r²SCAN": 0.44}, "r²SCAN+rVV10": {"it_is": "a converged saddle", "zero-point_energy_above_the_free_gas's_eV": 0.04, "gas's_wavenumbers_per_cm": [220, 420], "nearest_contacts_Å": "He···Se 2.67, He···Se 2.76, He···Se 2.78, He···Ge 2.92, He···Ge 3.12, He···Se 3.94", "gas's_Bader_charge": -0.04, "from_its_centre_to_the_untouched_film's_nearest_atom_Å": 2.31, "film's_largest_move_Å": "Se 0.36", "film's_strain_energy_eV": 0.13, "film's_bonds_changed": "none", "film's_atoms_within_4_Å_of_that_centre": "Se 0.27 -2.48 0.95; Se -0.25 1.92 -1.97; Se 0.94 2.11 1.55; Ge -2.42 0.60 -1.51; Ge -0.69 3.04 0.09; Se 3.39 1.60 -1.21; Se -2.85 -2.68 -0.45; Se -2.91 2.53 0.89"}}, "barrier_to_diffusion_eV": {"r²SCAN+rVV10": 0.42, "rev-vdW-DF2": 0.4, "PBE0-D3(BJ)": 0.39, "r²SCAN": 0.42}, "the_step_across_that_top_in_r²SCAN+rVV10": {"gas's_move_Å": 4.5, "film's_largest_move_Å": 1.9, "smallest_ring_found_that_the_gas_passes_through": "Ge₈Se₈", "top_above_the_minima_on_its_two_sides,_at_the_relaxations'_settings_eV": [0.24, 0.45]}}, "cell 2": {"search": "The potential tried 74 windows and relaxed 42 hops among 32 sites, in 15,655 force calls. The path repeats after 14.8 Å. DFT was run at 5 of its 13 tops, and at 2 of rival paths.", "highest_top": {"energy_above_the_free_gas_eV": {"r²SCAN+rVV10": 0.28, "rev-vdW-DF2": 0.31, "PBE0-D3(BJ)": 0.25, "r²SCAN": 0.32}, "r²SCAN+rVV10": {"it_is": "a converged saddle", "zero-point_energy_above_the_free_gas's_eV": 0.04, "gas's_wavenumbers_per_cm": [250, 360], "nearest_contacts_Å": "He···Se 2.72, He···Ge 2.89, He···Se 2.93, He···Se 2.93, He···Se 2.98, He···Se 3.35", "gas's_Bader_charge": -0.04, "from_its_centre_to_the_untouched_film's_nearest_atom_Å": 2.58, "film's_largest_move_Å": "Se 0.28", "film's_strain_energy_eV": 0.07, "film's_bonds_changed": "none", "film's_atoms_within_4_Å_of_that_centre": "Se -2.10 0.29 1.71; Ge 2.03 -2.01 -0.45; Se 1.48 -0.74 -2.42; Se 0.29 -2.75 1.00; Se 0.07 2.98 -0.15; Se 3.27 -0.31 0.65; Ge -2.04 2.53 0.89; Ge 3.32 0.49 -1.59"}}, "barrier_to_diffusion_eV": {"r²SCAN+rVV10": 0.31, "rev-vdW-DF2": 0.36, "PBE0-D3(BJ)": 0.29, "r²SCAN": 0.31}, "the_step_across_that_top_in_r²SCAN+rVV10": {"gas's_move_Å": 4.8, "film's_largest_move_Å": 0.3, "smallest_ring_found_that_the_gas_passes_through": "our search found none, but can miss a large one", "top_above_the_minima_on_its_two_sides,_at_the_relaxations'_settings_eV": [0.25, 0.17]}}, "cell 3": {"search": "The potential tried 74 windows and relaxed 40 hops among 26 sites, in 15,026 force calls. The path repeats after 15.2 Å. DFT was run at 2 of its 5 tops, and at 9 of rival paths.", "highest_top": {"energy_above_the_free_gas_eV": {"r²SCAN+rVV10": 0.24, "rev-vdW-DF2": 0.26, "PBE0-D3(BJ)": 0.18, "r²SCAN": 0.27}, "r²SCAN+rVV10": {"it_is": "a converged saddle", "zero-point_energy_above_the_free_gas's_eV": 0.03, "gas's_wavenumbers_per_cm": [190, 350], "nearest_contacts_Å": "He···Se 2.82, He···Se 2.86, He···Se 2.91, He···Se 3.41, He···Se 3.47, He···Ge 3.74", "gas's_Bader_charge": -0.03, "from_its_centre_to_the_untouched_film's_nearest_atom_Å": 2.46, "film's_largest_move_Å": "Se 0.41", "film's_strain_energy_eV": 0.08, "film's_bonds_changed": "none", "film's_atoms_within_4_Å_of_that_centre": "Se -2.50 -1.07 0.76; Se 1.87 1.54 1.51; Se 2.15 0.17 -1.96; Se -1.13 1.18 3.00; Se -0.47 -2.33 -2.54; Ge 3.36 1.56 -0.49; Se -0.27 -3.35 1.87"}}, "barrier_to_diffusion_eV": {"r²SCAN+rVV10": 0.26, "rev-vdW-DF2": 0.31, "PBE0-D3(BJ)": 0.21, "r²SCAN": 0.27}, "the_step_across_that_top_in_r²SCAN+rVV10": {"gas's_move_Å": 5.2, "film's_largest_move_Å": 0.2, "smallest_ring_found_that_the_gas_passes_through": "Ge₁₁Se₁₁", "top_above_the_minima_on_its_two_sides,_at_the_relaxations'_settings_eV": [0.2, 0.13]}}, "cell 4": {"search": "The potential tried 74 windows and relaxed 41 hops among 34 sites, in 17,790 force calls. The path repeats after 19.5 Å. DFT was run at 5 of its 7 tops, and at 5 of rival paths.", "highest_top": {"energy_above_the_free_gas_eV": {"r²SCAN+rVV10": 0.32, "rev-vdW-DF2": 0.35, "PBE0-D3(BJ)": 0.28, "r²SCAN": 0.36}, "r²SCAN+rVV10": {"zero-point_energy_above_the_free_gas's_eV": 0.04, "gas's_wavenumbers_per_cm": [240, 360], "nearest_contacts_Å": "He···Se 2.81, He···Se 2.83, He···Se 2.83, He···Se 2.90, He···Se 3.04, He···Ge 3.13", "gas's_Bader_charge": -0.04, "from_its_centre_to_the_untouched_film's_nearest_atom_Å": 2.21, "film's_largest_move_Å": "Se 0.67", "film's_strain_energy_eV": 0.12, "film's_bonds_changed": "none", "film's_atoms_within_4_Å_of_that_centre": "Se 1.15 -0.72 2.47; Se 1.49 2.41 -0.01; Se 0.00 -0.39 -2.80; Se -2.36 -0.62 1.56; Se 2.23 -0.36 -2.04; Ge 1.44 1.65 2.25; Ge -1.98 1.03 3.22"}}, "barrier_to_diffusion_eV": {"r²SCAN+rVV10": 0.35, "rev-vdW-DF2": 0.39, "PBE0-D3(BJ)": 0.31, "r²SCAN": 0.34}, "the_step_across_that_top_in_r²SCAN+rVV10": {"gas's_move_Å": 4.3, "film's_largest_move_Å": 0.4, "smallest_ring_found_that_the_gas_passes_through": "Ge₁₃Se₁₃", "top_above_the_minima_on_its_two_sides,_at_the_relaxations'_settings_eV": [0.25, 0.19]}}, "cell 5": {"search": "The potential tried 73 windows and relaxed 40 hops among 33 sites, in 11,936 force calls. The path repeats after 14.8 Å. DFT was run at 1 of its 11 tops, and at 4 of rival paths.", "highest_top": {"energy_above_the_free_gas_eV": {"r²SCAN+rVV10": 0.21, "rev-vdW-DF2": 0.18, "PBE0-D3(BJ)": 0.17, "r²SCAN": 0.24}, "r²SCAN+rVV10": {"it_is": "a converged saddle", "zero-point_energy_above_the_free_gas's_eV": 0.03, "gas's_wavenumbers_per_cm": [180, 340], "nearest_contacts_Å": "He···Se 2.70, He···Se 2.82, He···Se 3.00, He···Ge 3.66, He···Se 3.75, He···Se 3.87", "gas's_Bader_charge": -0.03, "from_its_centre_to_the_untouched_film's_nearest_atom_Å": 2.5, "film's_largest_move_Å": "Se 0.26", "film's_strain_energy_eV": 0.06, "film's_bonds_changed": "none", "film's_atoms_within_4_Å_of_that_centre": "Se 0.17 1.74 -2.05; Se -1.75 -1.74 1.36; Se 2.11 -1.20 1.75; Ge 2.50 1.28 -2.35; Se 0.27 1.16 3.56; Se -3.78 0.54 -0.62; Ge 3.90 -0.54 0.38"}}, "barrier_to_diffusion_eV": {"r²SCAN+rVV10": 0.22, "rev-vdW-DF2": 0.21, "PBE0-D3(BJ)": 0.21, "r²SCAN": 0.23}, "the_step_across_that_top_in_r²SCAN+rVV10": {"gas's_move_Å": 6.6, "film's_largest_move_Å": 0.1, "smallest_ring_found_that_the_gas_passes_through": "Ge₁₀Se₁₀", "top_above_the_minima_on_its_two_sides,_at_the_relaxations'_settings_eV": [0.23, 0.22]}}}, "run_times": ["r²SCAN+rVV10 relaxation and vibrations of the free gas, in VASP (1 atoms): 45 s on 16 vCPUs (AMD EPYC).", "single points in r²SCAN+rVV10, then rev-vdW-DF2, then r²SCAN, then PBE0-D3(BJ), in VASP, 16 runs (1 to 103 atoms): 185 to 11,113 s each on 16 vCPUs (AMD EPYC, Intel Xeon).", "r²SCAN+rVV10 relaxation of the film alone, in VASP, 9 runs (102 atoms): 653 to 2,552 s each on 16 vCPUs (AMD EPYC, Intel Xeon).", "the search for sites and paths with the learned potential PET-MAD-S 1.6, 5 runs (103 atoms): 1,163 to 3,687 s each on 16 vCPUs (AMD EPYC, Intel Xeon).", "r²SCAN+rVV10 relaxation of the gas at a site, in VASP, 20 runs (103 atoms): 346 to 1,401 s each on 16 vCPUs (AMD EPYC, Intel Xeon).", "r²SCAN+rVV10 search for the saddle at a top, in VASP, 46 runs (103 atoms): 935 to 7,239 s each on 16 vCPUs (AMD EPYC, Intel Xeon).", "r²SCAN+rVV10 relaxations from both sides of the highest top, in VASP, 5 runs (103 atoms): 3,097 to 6,912 s each on 16 vCPUs (AMD EPYC, Intel Xeon).", "single points in r²SCAN+rVV10, in VASP, 10 runs (102 atoms): 660 to 1,460 s each on 16 vCPUs (AMD EPYC, Intel Xeon).", "r²SCAN+rVV10 vibrations of the gas in the held film, in VASP, 10 runs (103 atoms): 973 to 2,043 s each on 16 vCPUs (AMD EPYC, Intel Xeon)."]}